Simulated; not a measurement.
{"formula": "HfTiRh2Bi2", "space_group": "Pm", "property": "band gap", "method": {"name": "HSE06, without phonons or spin–orbit coupling, but for the values that name the coupling", "program": "dft", "known_error": "In our tests on 13 compounds of Ru, Rh or Os without moments, to which it gave under 2.3 eV, HSE06's gap was always wider than the measured one, by 0.35 eV on average."}, "notes": ["The change that spin–orbit coupling makes to the gap is from HSE06 made self-consistent with it.", "Coordinates of k are in the reciprocal axes of the conventional cell."], "structure": {"cell": {"a": 8.918, "b": 4.463, "c": 13.377, "beta": 109.47}, "sites": [["Hf", "1a", 0, 0, 0], ["Hf", "1a", 0.2506, 0, 0.499], ["Hf", "1a", 0.5012, 0, 0.0003], ["Hf", "1b", 0.1246, 0.5, 0.7489], ["Ti", "1a", 0.7486, 0, 0.4974], ["Ti", "1b", 0.3764, 0.5, 0.2503], ["Ti", "1b", 0.6246, 0.5, 0.7473], ["Ti", "1b", 0.8748, 0.5, 0.2498], ["Rh", "1a", 0.1866, 0, 0.8745], ["Rh", "1a", 0.4396, 0, 0.3728], ["Rh", "1a", 0.6879, 0, 0.8722], ["Rh", "1a", 0.9347, 0, 0.3737], ["Rh", "1b", 0.063, 0.5, 0.1281], ["Rh", "1b", 0.3159, 0.5, 0.6241], ["Rh", "1b", 0.566, 0.5, 0.1277], ["Rh", "1b", 0.8088, 0.5, 0.6217], ["Bi", "1a", 0.1257, 0, 0.251], ["Bi", "1a", 0.3782, 0, 0.7493], ["Bi", "1a", 0.6263, 0, 0.2507], ["Bi", "1a", 0.8702, 0, 0.7455], ["Bi", "1b", 0.2518, 0.5, 0.0031], ["Bi", "1b", 0.502, 0.5, 0.4968], ["Bi", "1b", 0.7503, 0.5, 0.999], ["Bi", "1b", 0.9963, 0.5, 0.4975]], "relaxed_in": "r²SCAN", "starting_structure": "a calculated one from the Open Quantum Materials Database"}, "values": {"band_gap_eV": 1.24, "gap_type": "indirect, but nearly direct", "valence_top_at": "Γ", "conduction_bottom_at": "zone-boundary point k = (0, 0.5, 0.5)", "least_direct_gap_eV": 1.26, "least_direct_gap_at": "Γ", "band_gap_with_spin_orbit_eV": 1.18, "least_direct_gap_with_spin_orbit_eV": 1.21}, "ground_state": {"method": "r²SCAN", "program": "dft", "energy_above_hull_meV_per_atom": 6, "band_gap_eV": 0.98, "band_gap_with_spin_orbit_eV": 0.93, "magnetic_order": "none"}, "run_times": {"this_property": ["HSE06 single point with band energies (24 atoms, 30 k-points, bands at 6 k-points): 66 s on 32 vCPUs (AMD EPYC).", "HSE06 single point with band energies (24 atoms, 8 k-points, bands at 1 k-point): 38 s on 16 vCPUs (AMD EPYC).", "HSE06+SOC single point with band energies (24 atoms, 8 k-points, bands at 1 k-point): 3.1 min on 32 vCPUs (AMD EPYC).", "Together these used 2.4 vCPU-hours."]}}